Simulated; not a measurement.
{"formula": "Sr3LaCo4O12", "space_group": "Pm", "property": "altermagnetism and spin splitting", "method": {"name": "r²SCAN+U (U = 2.3 eV on Co)", "program": "dft", "known_error": "Its classing of a given order agreed with a second analysis for all 137 antiferromagnets in our tests, so it is as sure as the calculated order and structure."}, "notes": ["These values belong to the calculated collinear order, which may well not be the real one, and another order would have others.", "The remaining notes are on the crystal's structure and ground state.", "In our tests on oxides, the gap in r²SCAN with a U missed measured ones by 0.5 eV on average, and was about as often too wide as too narrow.", "r²SCAN+U can choose the wrong magnetic order, or give one to a crystal that really has none."], "caution": "The crystal's structure or ground state is in some doubt; see the notes after the results.", "values": {"is_altermagnet": false, "largest_spin_moment_within_a_sphere_μB": 0.98}, "structure": {"cell": {"a": 4.845, "b": 5.393, "c": 9.211, "beta": 89.98}, "sites": [["Sr", "1a", 0, 0, 0], ["Sr", "1a", 0.4898, 0, 0.6579], ["Sr", "1b", 0.5016, 0.5, 0.1615], ["La", "1b", -0.0071, 0.5, 0.4832], ["Co", "1a", 0.3465, 0, 0.3293], ["Co", "1a", 0.8449, 0, 0.3284], ["Co", "1b", 0.1407, 0.5, 0.8234], ["Co", "1b", 0.6408, 0.5, 0.8226], ["O", "1a", 0.0922, 0, 0.487], ["O", "1a", 0.6024, 0, 0.1715], ["O", "1b", 0.373, 0.5, 0.6664], ["O", "1b", 0.8982, 0.5, 0.9757], ["O", "2c", 0.0938, 0.2357, 0.253], ["O", "2c", 0.3942, 0.2727, 0.9003], ["O", "2c", 0.605, 0.2364, 0.4087], ["O", "2c", 0.8834, 0.2739, 0.743]], "relaxed_in": "r²SCAN+U (U = 2.3 eV on Co)", "starting_structure": "a guess, made by putting other elements into another crystal's structure, and relaxing or resizing it with learned potentials"}, "ground_state": {"method": "r²SCAN+U", "program": "dft", "energy_above_hull_meV_per_atom": 14, "magnetic_order": "antiferromagnetic", "kind_of_order_is_decided_in_this_method": false}, "notes_on_the_results": {"notes": ["In the calculated order, spins are opposed in all of the Co3–Co4 pairs at 2.42 Å. An element's sites are numbered as they come in the structure. The real crystal's pattern can be another.", "It isn't an altermagnet, since a translation takes one spin's atoms to the other's, which makes the two spins' bands the same at every k-point. None of the orders that were searched is one.", "The remaining notes are on the crystal's structure and ground state.", "The magnetic order is undecided, since the lowest states are too close to rank with confidence.", "The gap depends on the order: in r²SCAN+U and on the same k-points, another state, with a net moment of 1.0 μB per formula unit, has a gap that is 0.11 eV narrower."]}}